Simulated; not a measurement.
{"formula": "Rb2Np3O8(TeO3)2", "space_group": "P-1", "property": "orbital make-up of the electronic states", "method": {"name": "r²SCAN+U (U = 1 eV on Np), with Löwdin's projections of the states", "program": "dft", "known_error": "We haven't tested it with a U on an f shell, and without a U another choice of orbitals often changes a share by 10 to 60% of itself, and typically moves a centre by 0.1 eV, or by 0.3 for an early metal's d and 0.7 for a metal's p."}, "notes": ["The DFT code projects the states on free atoms' orbitals, made orthogonal by Löwdin's method, and our own script averages over energy, so counts and shares are approximate.", "A shell's centre is the mean energy of the middle 80% of its filled states, over all its element's atoms, and its marks are the means around their 10% and 90% points. Its count includes its share of the bonds, so a formally empty shell has one too.", "What a shell has below the lowest energy that is counted, as in the 2s bands of N, O and F, is left out, so its count can be short.", "Energies are from the valence-band top, and states are counted down to −12 eV, or −17 for Rb 4p and Te 5s. A shell may have gaps between its marks, so its centre is a mean and needn't be a level. Weight in a distant band can pull a mark far out, and the centre too.", "The U lowers the filled states of the shell that it acts on and raises the empty ones, so these figures depend on its size.", "In reality the 5f states of Np are much changed by spin–orbit coupling and by correlation, which are left out, so their figures are only a rough guide.", "The shares of the highest filled and the lowest empty state are means over any states that are degenerate with them. Those within 0.3 eV can differ, since a flatter band nearby can outweigh that state.", "The rest of the states lies in shells that aren't named, such as most elements' outer s, or in no orbital, as between the atoms. Most metals' empty p shells aren't projected on, so their neighbours' counts and shares take in part of that weight.", "The d shell of Np is wide enough to take in part of the neighbours' states, so its weight in the filled states can be too high.", "These states are calculated without spin–orbit coupling, which would split Rb 4p and Te 5p.", "The remaining notes are on the crystal's structure and ground state.", "The ground state's moments on neptunium are the spins alone, without the orbital moments that spin–orbit coupling brings. The real moments on neptunium, and their order, may be quite different, or they may vanish.", "With spin–orbit coupling a gap in r²SCAN+U is usually too narrow, so it needn't be nearer the real one than the gap without.", "r²SCAN+U can choose the wrong magnetic order, or give one to a crystal that really has none."], "caution": "The crystal's structure or ground state is in some doubt; see the notes after the results.", "structure": {"cell": {"a": 6.962, "b": 7.126, "c": 8.242, "alpha": 106.13, "beta": 100.44, "gamma": 99.63}, "sites": [["Rb", "2i", 0.291, 0.6155, 0.1725], ["Np", "1a", 0, 0, 0], ["Np", "2i", 0.4017, 0.8259, 0.7694], ["Te", "2i", 0.1502, 0.3155, 0.4747], ["O", "2i", 0.0299, 0.7755, 0.746], ["O", "2i", 0.0404, 0.2064, 0.9152], ["O", "2i", 0.1963, 0.5903, 0.4972], ["O", "2i", 0.3184, 0.9909, 0.0305], ["O", "2i", 0.3652, 0.2634, 0.3773], ["O", "2i", 0.3856, 0.0295, 0.6863], ["O", "2i", 0.404, 0.6124, 0.8448]], "relaxed_in": "r²SCAN+U (U = 1 eV on Np)", "starting_structure": "a guess, made by putting other elements into another crystal's structure, and relaxing or resizing it with learned potentials"}, "values": {"filled_shells": {"Rb 4p": {"electrons_per_atom": 6.0, "centre_eV": -8.73, "lower_mark_eV": -8.8, "upper_mark_eV": -8.7}, "Np 6d": {"electrons_per_atom": 1.6, "centre_eV": -3.39, "lower_mark_eV": -4.9, "upper_mark_eV": -2.2}, "Np 5f": {"electrons_per_atom": 3.6, "centre_eV": -1.51, "lower_mark_eV": -2.9, "upper_mark_eV": -0.1}, "Te 5s": {"electrons_per_atom": 1.3, "centre_eV": -8.13, "lower_mark_eV": -9.7, "upper_mark_eV": -1.3}, "Te 5p": {"electrons_per_atom": 1.9, "centre_eV": -4.11, "lower_mark_eV": -5.4, "upper_mark_eV": -1.4}, "O 2p": {"electrons_per_atom": 4.6, "centre_eV": -2.42, "lower_mark_eV": -4.5, "upper_mark_eV": -0.8}}, "shares_within_0.3_eV_of_the_valence_band_top_percent": {"Np 5f": 60, "O 2p": 35, "Te 5p": 1, "Te 5s": 1, "the rest": 3}, "shares_within_0.3_eV_of_the_conduction_band_bottom_percent": {"Np 5f": 88, "O 2p": 8, "Te 5p": 1, "Np 6d": 1, "the rest": 2}, "shares_of_the_highest_filled_state_percent": {"Np 5f": 64, "O 2p": 31, "Te 5s": 1, "Te 5p": 1, "the rest": 4}, "shares_of_the_lowest_empty_state_percent": {"Np 5f": 92, "O 2p": 4, "Te 5p": 2, "Np 6d": 1, "the rest": 2}}, "ground_state": {"method": "r²SCAN+U", "program": "dft", "energy_above_hull_meV_per_atom": 0, "magnetic_order": "antiferromagnetic"}, "notes_on_the_results": {"notes": ["The highest energy at which Rb 4p holds most of the states is −8.62 eV, and the next band begins 3.10 eV above that.", "The remaining notes are on the crystal's structure and ground state.", "The electrons with a U may settle in several states, and this is the lowest that a search found in this cell.", "The ground state's band edges weren't searched for again with spin–orbit coupling, so its gap with that may be too wide."]}, "run_times": {"this_property": ["r²SCAN+U single point with density of states (42 atoms, 36 k-points, 336-point k-mesh for the density of states, spin-polarised): 14 min on 16 vCPUs (Intel Xeon)."]}}